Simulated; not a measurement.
{"formula": "BaLaCuRuO6", "space_group": "P1", "property": "refractive index and optical absorption", "method": {"name": "r²SCAN by independent particles, moved to HSE06's gap, without excitons, local fields, phonons or spin–orbit coupling", "program": "dft", "known_error": "We have no test on magnets, and in our tests on 54 other crystals with direct gaps over 1.2 eV, it missed the refractive index measured below the gap by 3% on average."}, "notes": ["The onsets share the error of HSE06's gap. In our tests on 44 magnetic insulators of 3d metals, HSE06 missed the measured gap, mostly an edge of absorption, by 0.7 eV on average, and was usually too wide.", "The remaining notes are on the crystal's structure and ground state.", "r²SCAN binds monovalent Cu in oxides too weakly against divalent Cu and the metal, by about 0.1 eV for each Cu atom in our test against measurement. So it makes Cu₂O unstable against CuO and Cu, though the real one is stable.", "r²SCAN can choose the wrong magnetic order, or give one to a crystal that really has none."], "caution": "Some of these results are doubtful; see the notes after them.", "structure": {"cell": {"a": 5.45, "b": 5.466, "c": 5.731, "alpha": 61.87, "beta": 61.66, "gamma": 89.95}, "sites": [["Ba", "1a", 0, 0, 0], ["La", "1a", 0.4967, 0.4967, 0.0025], ["Cu", "1a", 0.2469, 0.7549, 0.5], ["Ru", "1a", 0.7514, 0.2565, 0.5], ["O", "1a", 0.072, 0.4732, 0.4594], ["O", "1a", 0.4698, 0.0638, 0.4735], ["O", "1a", 0.5198, 0.0572, 0.9582], ["O", "1a", 0.5418, 0.5431, 0.507], ["O", "1a", 0.9181, 0.9238, 0.563], ["O", "1a", 0.9952, 0.4693, 0.043]], "relaxed_in": "r²SCAN", "starting_structure": "a calculated one from the Alexandria database"}, "values": {"refractive_index_at_long_wavelengths": 2.54, "electronic_permittivity": 6.45, "refractive_index_at_589_nm": 2.8, "refractive_index_at_589_nm_by_polarisation": {"nearly perpendicular to the ab plane": 2.55, "at 4° from b": 2.89, "at 3° from a": 2.96}, "birefringence_at_long_wavelengths": 0.23, "birefringence_at_589_nm": 0.413, "abbe_number": null, "onset_of_direct_absorption_at_1_per_μm_eV": 2.56, "onset_above_band_gap_eV": 0.06, "onset_of_direct_absorption_at_10_per_μm_eV": 2.73, "direct_absorption_at_589_nm_per_μm": 0, "efficiency_of_an_ideal_solar_cell_0.5_μm_thick_by_direct_absorption_percent": 11.1}, "ground_state": {"method": "r²SCAN", "program": "dft", "energy_above_hull_meV_per_atom": 34, "magnetic_order": "antiferromagnetic", "kind_of_order_is_decided_in_this_method": false}, "notes_on_the_results": {"notes": ["Every transition is moved up by 1.72 eV, which makes the least direct gap 2.56 eV, as in HSE06. The band gap in HSE06 is 2.49 eV, and without phonons nothing is absorbed between the two.", "The transition across r²SCAN's least direct gap is weak: its Kane energy 2|p|²/m is 0.06 eV, as a mean over polarisations. No transition at that point up to 3.0 eV higher has a mean Kane energy of 1 eV.", "The polarisations' onsets lie close together: their spread, from where one reaches 1 per μm to where all do, is 0.05 eV.", "Up to 10 eV, the mean ε₂, smoothed by 0.1 eV, has peaks of 5.8 at 3.3 eV, 5.3 at 4.2 eV and 5.1 at 5.2 eV.", "The mean index rises by 0.4820 from 656 to 486 nm, for an Abbe number of 3.7, which doesn't count, since the crystal absorbs at or near those wavelengths.", "Sunlight (AM1.5G) offers 6.3 mA/cm² above the band gap of 2.49 eV, of which a film 500 nm thick on a mirror, with no reflection at its front, absorbs 5.5 by direct transitions. With only the radiative loss of a perfect absorber with that gap, a film's efficiency would be 11.1%. That is as uncertain as the absorption near the edge.", "The shift exceeds the gap that it corrects, so the strength of the absorption near the edge is uncertain. Where that absorption is strong, the index is uncertain too, even at long wavelengths. In a magnet one shift for all transitions is crude, and those within an ion's own shell, which colour many such crystals, are missing. r²SCAN misplaces the f levels of La, so the transitions from or to them are unreliable.", "The remaining notes are on the crystal's structure and ground state.", "The crystal's relaxation began in space group I-4 with 10 atoms in the primitive cell, and didn't keep that symmetry.", "The magnetic order is undecided, since the states that were compared may fill their orbitals differently.", "Without a U, the gap in r²SCAN of a compound with moments on an open d shell can be several times too narrow.", "The ground state leaves out spin–orbit coupling, which is strong on Ru, and can change or remove the moments, and with them the order and any gap."]}, "run_times": {"this_property": ["HSE06 single point with band energies (20 atoms, 32 k-points, bands at 9 k-points, spin-polarised): 79 s on 16 vCPUs (AMD EPYC).", "r²SCAN single point with independent-particle optics (20 atoms, 256 k-points, 193 bands, k·p interpolation between the k-points, spin-polarised): 4.9 min on 16 vCPUs (AMD EPYC).", "r²SCAN single point with independent-particle optics (20 atoms, 256 k-points, 1 k-point for the optics, 70 empty bands, spin-polarised): 4.3 min on 16 vCPUs (AMD EPYC).", "Together these used 2.8 vCPU-hours."]}}